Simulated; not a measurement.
{"formula": "Fr2SiS4", "space_group": "C2/m", "property": "spin–orbit splittings at the band edges", "method": {"name": "r²SCAN with spin–orbit coupling", "program": "dft", "known_error": "In our tests on 11 semiconductors with no atom heavier than tellurium, r²SCAN's split-off energies were typically 5% under the measured ones (in Carrier and Wei, arXiv:cond-mat/0403409), while its gaps are usually too narrow, and its spin splittings have had only one test against measurement (Sakano et al., arXiv:1205.3005)."}, "notes": ["The bands, and so the gap, were made self-consistent with spin–orbit coupling, with no atom moved.", "The crystal has an inversion, which with time reversal keeps every level twofold, so no band's spins are split.", "Coordinates of k are in the reciprocal axes of the conventional cell.", "The remaining notes are on the crystal's structure and ground state.", "Nearly all the compounds of Fr from which the hull is built are copies of like elements' compounds, so a missing competing phase is likelier than usual.", "The gap in r²SCAN+rVV10 is typically 20 to 30% too narrow, by our tests."], "structure": {"cell": {"a": 14.729, "b": 7.385, "c": 9.85, "beta": 122.51}, "sites": [["Fr", "4i", 0.0818, 0, 0.3485], ["Fr", "4i", 0.3363, 0, 0.2187], ["Si", "4i", 0.3472, 0, 0.8049], ["S", "4i", 0.1959, 0, 0.7716], ["S", "4i", 0.3741, 0, 0.6207], ["S", "8j", 0.0808, 0.2657, 0.0339]], "relaxed_in": "r²SCAN+rVV10", "starting_structure": "a guess, made by putting other elements into another crystal's structure, with its cell estimated from like compounds, by learned potentials and a fit to DFT's volumes"}, "values": {"r²SCAN_gap_without_the_coupling_eV": 2.99, "r²SCAN_gap_with_the_coupling_eV": 2.98, "valence_top_at": "zone-boundary point k = (1, 0, −0.5)", "conduction_bottom_at": "near k = (0.75, 0, −0.29)", "valence_spin_splitting_meV": 0, "valence_spin_splitting_coefficient_α_eV_Å": 0, "conduction_spin_splitting_meV": 0, "conduction_spin_splitting_coefficient_α_eV_Å": 0}, "ground_state": {"method": "r²SCAN+rVV10", "program": "dft", "energy_above_hull_meV_per_atom": 0, "magnetic_order": "none"}, "notes_on_the_results": {"notes": ["Without the coupling, neither edge is a threefold level that lies clear of the other bands, so no split-off energy is given."]}, "run_times": {"this_property": ["r²SCAN single point (14 atoms, 3×3×3 k-mesh): 22 s on 4 vCPUs (Intel Xeon).", "r²SCAN single point (14 atoms, 96 k-points): 14 s on 16 vCPUs (Intel Xeon).", "r²SCAN single point with band energies, 2 runs (14 atoms, 3×3×3 k-mesh): 10 s (bands at 29 k-points) and 20 s (bands at 64 k-points) on 16 vCPUs (Intel Xeon).", "r²SCAN single point with band energies (14 atoms, 3×3×3 k-mesh, bands at 22 k-points): 37 s on 4 vCPUs (Intel Xeon).", "r²SCAN+SOC single point with band energies (14 atoms, 3×3×3 k-mesh, with a search for the band edges over many further k-points): 7.9 min on 16 vCPUs (Intel Xeon).", "Together these used 2.4 vCPU-hours."]}}